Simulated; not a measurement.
{"formula": "C24H32N10O10Zn", "space_group": "P-1", "property": "spin–orbit splittings at the band edges", "method": {"name": "r²SCAN with spin–orbit coupling", "program": "dft", "known_error": "In our tests on 11 semiconductors with no atom heavier than tellurium, r²SCAN's split-off energies were typically 5% under the measured ones (in Carrier and Wei, arXiv:cond-mat/0403409), while its gaps are usually too narrow, and its spin splittings have had only one test against measurement (Sakano et al., arXiv:1205.3005)."}, "notes": ["The bands, and so the gap, were made self-consistent with spin–orbit coupling, with no atom moved.", "The crystal has an inversion, which with time reversal keeps every level twofold, so no band's spins are split.", "Coordinates of k are in the reciprocal axes of the conventional cell.", "The remaining notes are on the crystal's structure and ground state.", "In a crystal of molecules, the gap in r²SCAN+rVV10 was typically 35 to 45% narrower than by G₀W₀ in our tests."], "values": {"r²SCAN_gap_without_the_coupling_eV": 2.72, "r²SCAN_gap_with_the_coupling_eV": 2.72, "valence_top_at": "zone-boundary point k = (0.5, 0, 0)", "conduction_bottom_at": "near k = (−0.17, 0.35, 0.35)", "valence_spin_splitting_meV": 0, "valence_spin_splitting_coefficient_α_eV_Å": 0, "conduction_spin_splitting_meV": 0, "conduction_spin_splitting_coefficient_α_eV_Å": 0}, "structure": {"cell": {"a": 8.664, "b": 9.215, "c": 9.719, "alpha": 104.62, "beta": 100.4, "gamma": 107.32}, "sites": [["Zn", "1a", 0, 0, 0], ["C", "2i", 0.0634, 0.5152, 0.3496], ["C", "2i", 0.1191, 0.5802, 0.731], ["C", "2i", 0.1394, 0.6751, 0.3602], ["C", "2i", 0.1598, 0.4447, 0.4202], ["C", "2i", 0.2006, 0.3857, 0.0618], ["C", "2i", 0.2886, 0.8394, 0.0999], ["C", "2i", 0.3084, 0.7553, 0.437], ["C", "2i", 0.3265, 0.5346, 0.4957], ["C", "2i", 0.3356, 0.2342, 0.1098], ["C", "2i", 0.3586, 0.0894, 0.1196], ["C", "2i", 0.3685, 0.4785, 0.1093], ["C", "2i", 0.4603, 0.9085, 0.158], ["O", "2i", 0.0287, 0.9536, 0.7763], ["O", "2i", 0.1737, 0.7264, 0.7406], ["O", "2i", 0.2063, 0.5086, 0.7828], ["O", "2i", 0.2298, 0.2054, 0.7242], ["O", "2i", 0.2668, 0.1127, 0.45], ["N", "2i", 0.1809, 0.2334, 0.0629], ["N", "2i", 0.2257, 0.9532, 0.0762], ["N", "2i", 0.402, 0.6869, 0.503], ["N", "2i", 0.4524, 0.3805, 0.1394], ["N", "2i", 0.4979, 0.9328, 0.8307], ["H", "2i", 0.079, 0.8702, 0.7587], ["H", "2i", 0.0696, 0.7373, 0.3101], ["H", "2i", 0.1037, 0.0487, 0.7594], ["H", "2i", 0.1051, 0.3227, 0.4196], ["H", "2i", 0.0947, 0.4187, 0.0261], ["H", "2i", 0.1778, 0.0961, 0.3639], ["H", "2i", 0.2082, 0.3058, 0.7431], ["H", "2i", 0.2361, 0.1748, 0.6207], ["H", "2i", 0.2089, 0.7158, 0.0734], ["H", "2i", 0.3735, 0.1861, 0.4455], ["H", "2i", 0.3699, 0.8799, 0.4458], ["H", "2i", 0.402, 0.4822, 0.554], ["H", "2i", 0.3765, 0.8467, 0.795], ["H", "2i", 0.4359, 0.6023, 0.1236], ["H", "2i", 0.4167, 0.5872, 0.8302], ["H", "2i", 0.4447, 0.1392, 0.8083]], "relaxed_in": "r²SCAN+rVV10", "starting_structure": "a measured one from the Crystallography Open Database"}, "ground_state": {"method": "r²SCAN+rVV10", "program": "dft", "energy_above_hull_meV_per_atom": 154, "magnetic_order": "none"}, "notes_on_the_results": {"notes": ["Without the coupling, neither edge is a threefold level that lies clear of the other bands, so no split-off energy is given.", "The remaining notes are on the crystal's structure and ground state.", "Its volume ends 8% smaller than in the measured structure from which it began. The calculation leaves out thermal and zero-point expansion."]}, "run_times": {"this_property": ["r²SCAN single point, 2 runs (77 atoms): 15 s (18 k-points) and 47 s (64 k-points) on 16 vCPUs (Intel Xeon).", "r²SCAN single point with band energies, 3 runs (77 atoms, 18 k-points): from 14 s (bands at 15 k-points) to 53 s (bands at 77 k-points) on 16 vCPUs (Intel Xeon), summing to 92 s.", "r²SCAN+SOC single point with band energies (77 atoms, 18 k-points, with a search for the band edges over many further k-points): 39 s on 16 vCPUs (Intel Xeon).", "Together these used 51 vCPU-minutes."]}}